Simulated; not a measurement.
{"formula": "Cs2NaAuBr6", "space_group": "I4/mmm", "property": "Bader charges", "method": {"name": "r²SCAN+rVV10, with Bader's analysis of the density", "program": "our DFT code", "known_error": "In our tests on over 100 crystals, our DFT code's and VASP's mean charges of an element differed by 0.01 e in the median, and by about 0.3 e at most, in perchlorates, where our DFT code's match a calculation with all the electrons."}, "notes": ["Sites are numbered by element in the order of the structure's list, and are given only where an element's atoms differ by 0.05 e or more.", "A Bader charge is not an oxidation state: in a salt it's usually smaller, and in an alloy it also counts how the atoms share the space.", "Our own script averages the atoms' charges, and gives any maximum of the density on a bond between two like atoms of a non-metal or metalloid to those atoms.", "The values leave out spin–orbit coupling."], "caution": "The crystal's structure or ground state is in some doubt; see the notes after the results.", "values": {"mean_charges_e": {"Cs": 0.87, "Na": 0.86, "Au": 0.6, "Br": -0.53}, "charges_of_unlike_sites_e": {"Br1": -0.77, "Br2": -0.41}, "mean_basin_volumes_Å3": {"Cs": 40.0, "Na": 9.0, "Au": 19.4, "Br": 38.6}}, "structure": {"cell": {"a": 7.576, "c": 11.856}, "sites": [["Cs", "4d", 0, 0.5, 0.25], ["Na", "2a", 0, 0, 0], ["Au", "2b", 0, 0, 0.5], ["Br", "4e", 0, 0, 0.2285], ["Br", "8h", 0.2709, 0.2709, 0]], "relaxed_in": "r²SCAN+rVV10", "starting_structure": "a calculated one from the Alexandria database"}, "ground_state": {"method": "r²SCAN+rVV10", "program": "our DFT code", "energy_above_hull_meV_per_atom": 50, "magnetic_order": "none"}, "notes_on_the_results": {"notes": ["The remaining notes are on the crystal's structure and ground state.", "In our tests on compounds of Rh, Ir, Pd, Pt or Au with oxygen or a halogen, so narrow a gap in r²SCAN+rVV10 was typically 45 to 65% narrower than HSE06's, which may itself be too wide."]}, "run_times": {"this_property": ["Our DFT code, r²SCAN+rVV10 single point with Bader charges (10 atoms, 5×5×5 k-mesh): 15 s on 4 vCPUs (AMD EPYC)."]}}